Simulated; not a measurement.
{"formula": "C12H9InO6", "space_group": "Pmc2_1", "property": "spin–orbit splittings at the band edges", "method": {"name": "r²SCAN with spin–orbit coupling", "program": "dft", "known_error": "In our tests on 11 semiconductors with no atom heavier than tellurium, r²SCAN's split-off energies were typically 5% under the measured ones (in Carrier and Wei, arXiv:cond-mat/0403409), while its gaps are usually too narrow, and its spin splittings have had only one test against measurement (Sakano et al., arXiv:1205.3005)."}, "notes": ["The bands, and so the gap, were made self-consistent with spin–orbit coupling, with no atom moved.", "Coordinates of k are in the reciprocal axes of the conventional cell.", "The remaining notes are on the crystal's structure and ground state.", "The gap in r²SCAN+rVV10 is typically 20 to 30% too narrow, by our tests."], "caution": "The crystal's structure or ground state is in some doubt; see the notes after the results.", "values": {"r²SCAN_gap_without_the_coupling_eV": 2.57, "r²SCAN_gap_with_the_coupling_eV": 2.57, "valence_top_at": "Γ", "conduction_bottom_at": "zone-boundary point k = (0.5, 0, 0)", "valence_spin_splitting_meV": 0, "valence_spin_splitting_coefficient_α_eV_Å": "under 0.05", "conduction_spin_splitting_meV": 0, "conduction_spin_splitting_coefficient_α_eV_Å": "under 0.05"}, "structure": {"cell": {"a": 12.344, "b": 6.898, "c": 6.262}, "sites": [["In", "2a", 0, 0.1541, -0.0048], ["H", "2a", 0, 0.2246, 0.4117], ["H", "4c", 0.0619, 0.461, 0.6204], ["H", "4c", 0.2279, 0.3156, 0.4267], ["H", "4c", 0.3978, 0.1286, 0.9865], ["H", "4c", 0.4006, 0.3761, 0.2403], ["C", "2b", 0.5, 0.2146, 0.7207], ["C", "2b", 0.5, 0.2879, 0.5066], ["C", "4c", 0.1984, 0.205, 0.831], ["C", "4c", 0.3038, 0.2249, 0.721], ["C", "4c", 0.3043, 0.2922, 0.5075], ["C", "4c", 0.3997, 0.1832, 0.824], ["C", "4c", 0.4002, 0.323, 0.4033], ["O", "2a", 0, 0.1084, 0.3265], ["O", "2a", 0, 0.4713, 0.0546], ["O", "4c", 0.1127, 0.2535, 0.7286], ["O", "4c", 0.1896, 0.1451, 0.0199]], "relaxed_in": "r²SCAN+rVV10", "starting_structure": "a measured one from the Crystallography Open Database"}, "ground_state": {"method": "r²SCAN+rVV10", "program": "dft", "energy_above_hull_meV_per_atom": 156, "magnetic_order": "none"}, "notes_on_the_results": {"notes": ["Without the coupling, neither edge is a threefold level that lies clear of the other bands, so no split-off energy is given.", "Spins at the valence edge: the band's two branches lie within 1 meV of each other. Near Γ they have no splitting that is linear in k, or one with a coefficient under 0.05 eV Å.", "Spins at the conduction edge: the band's two branches lie within 1 meV of each other. Near the zone-boundary point k = (0.5, 0, 0) they have no splitting that is linear in k, or one with a coefficient under 0.05 eV Å.", "The remaining notes are on the crystal's structure and ground state.", "The crystal's relaxation moved far from the starting structure.", "Its cell's b ends 7% shorter than in the measured structure from which it began. The calculation leaves out thermal and zero-point expansion."]}, "run_times": {"this_property": ["r²SCAN single point (56 atoms, 18 k-points): 24 s on 4 vCPUs (AMD EPYC).", "r²SCAN single point (56 atoms, 72 k-points): 24 s on 16 vCPUs (AMD EPYC).", "r²SCAN single point with band energies, 2 runs (56 atoms, 18 k-points): 18 s (bands at 17 k-points) and 41 s (bands at 58 k-points) on 16 vCPUs (AMD EPYC).", "r²SCAN+SOC single point with band energies (56 atoms, 18 k-points, with a search for the band edges over many further k-points): 2.4 min on 16 vCPUs (AMD EPYC).", "Together these used 62 vCPU-minutes."]}}